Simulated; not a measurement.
{"formula": "Ba2SrAu2", "space_group": "P4/mbm", "property": "optical response and colour of a metal", "method": {"name": "r²SCAN", "program": "dft", "known_error": "In our tests on 21 metals, its reflectance near 633 nm missed the measured one by 4 percentage points in the median, but by 19 to 28 in copper, TiN and AuAl₂, and in an earlier test by 38 in VN."}, "notes": ["The spectrum is that of independent particles, without local fields or spin–orbit coupling. The free electrons' damping isn't calculated, but taken as 0.1 eV. The transitions between bands are smeared by 0.1 eV, and their lifetimes, which would smooth peaks and dips, are left out.", "A reflectance is a flat surface's at normal incidence, and the colour is that of its mirror reflection in daylight. They and ε are means over polarisations. The film is free-standing and has that mean ε, and the sunlight is AM1.5G. The sphere is far smaller than the wavelength, and a value for a range is a mean over photon energy.", "r²SCAN puts the filled d bands of Au too high, so any transitions from them begin too low, in a true metal by some tenths of an eV.", "The lowest plasmon is taken as the first energy at which ε₁ rises through zero with an ε₂ under 2, or under 5 if that zero is sharp. The strongest peak of energy loss can lie far higher."], "structure": {"cell": {"a": 8.8, "c": 4.646}, "sites": [["Ba", "4g", 0.1555, 0.6555, 0], ["Sr", "2b", 0, 0, 0.5], ["Au", "4h", 0.3555, 0.8555, 0.5]], "relaxed_in": "r²SCAN", "starting_structure": "a calculated one from the Open Quantum Materials Database"}, "values": {"unscreened_plasma_energy_of_free_electrons_eV": 2.41, "least_unscreened_plasma_energy_over_polarisations_eV": 2.34, "polarisation_of_plasmon_and_onset": "none, as they are those of the mean ε", "lowest_plasmon_eV": 3.17, "interband_onset_eV": null, "width_of_clear_window_above_plasmon_eV": 0.0, "reflectance_percent": {"450 nm": 57, "550 nm": 67, "633 nm": 65, "650 nm": 65}, "permittivity_at_633_nm": {"ε1": -8.7, "ε2": 9.6}, "interband_ε2": {"0.5 eV": 51, "0.75 eV": 44, "1 eV": 40, "1.25 eV": 26, "1.5 eV": 17, "2 eV": 9.0, "3 eV": 1.6, "5 eV": 6.1}, "plasmonic_quality_−ε1/ε2_at_633_nm": 0.9, "colour_CIELAB": {"L*": 85, "a*": -3, "b*": 8, "C*": 9}, "sunlight_absorbed_by_an_opaque_piece_percent": 37, "daylight_through_a_10_nm_film_percent": 51, "width_of_hyperbolic_range_eV": 0.0, "absorption_of_a_small_sphere_in_water_um2_per_um3": {"400 to 700 nm": 56, "700 to 1350 nm": 6.2}, "mean_interband_ε2_from_800_to_2500_nm": 35}, "ground_state": {"method": "r²SCAN", "program": "dft", "energy_above_hull_meV_per_atom": 16, "magnetic_order": "none"}, "notes_on_the_results": {"notes": ["The free electrons' plasma energy is 2.41 eV (2.3 across c and 2.6 along c). The mean ε₁ first rises through zero at 0.43 eV, but with an ε₂ of 59 that is too damped to count as a plasmon. The lowest zero that is sharp, or has little loss, is the plasmon at 3.17 eV. By axis, the lowest plasmons are: 3.18 eV (a zero at 0.35 eV is too damped) across c and 3.13 eV (a zero at 0.70 eV is too damped) along c.", "Up to 8 eV, the mean ε₂ of the transitions between bands has local peaks of 5.9 at 4.2 eV and 7.0 at 5.2 eV. It is already over 1 at 0.3 eV, the lowest energy that is looked at, so no onset is given. It is over 1 at the plasmon, so no clear window, in which it would stay under 1, opens there.", "At 633 nm, depending on the polarisation, it reflects 63% across c and 70% along c, a contrast of 7 points.", "Between 0.5 and 5 eV, a small sphere of it in water absorbs with its most prominent peak at 2.72 eV, where its cross-section for each volume is 120 μm² per μm³ and ε is −2.8 + 1.8i for the polarisation that absorbs most. The sphere's plasmon needs ε₁ near −3.5 and a small ε₂.", "From 0.35 eV to 0.69 eV, ε₁ is negative for one polarisation and positive for another, and that is the widest of several such stretches. But to count as hyperbolic it has to be larger in size than ε₂ in both, and no such range is 0.05 eV wide. Within that stretch it comes nearest at 0.46 eV, where ε is 9.3 + 60i across c and −14 + 51i along c."]}, "run_times": {"this_property": ["r²SCAN single point with independent-particle optics (10 atoms, 160 k-points, 80-point k-mesh for the optics, 194 bands, k·p interpolation between the k-points): 71 s on 4 vCPUs (AMD EPYC)."]}}